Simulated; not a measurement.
{"formula": "AgAuGa2S4", "space_group": "I-4", "property": "electric field gradients and quadrupole couplings", "method": {"name": "r²SCAN", "program": "dft", "known_error": "These runs use's own PAW data, which differ from the ground state's."}, "notes": ["The gradients are for atoms at rest. Vzz is the tensor's principal value of largest size. A coupling is the size of eQVzz/h, for the isotope's tabulated quadrupole moment Q (Stone, IAEA, INDC(NDS)-0833, 2021). A site's number counts its element's sites in the structure's order.", "Spin–orbit coupling is left out, which can move the gradients at and beside Au. In our tests it moved some heavy elements' by next to nothing, and Bi's in Bi₂Se₃ by over half.", "The remaining notes are on the crystal's structure and ground state.", "r²SCAN puts Cu's and Ag's filled d levels too high, so such a compound's gap is typically 0.6 to 1.1 eV too narrow, and can close."], "values": {"sites": {"Ag": {"Vzz_1e21_V_per_m2": 4.72, "asymmetry": 0.0}, "Au": {"Vzz_1e21_V_per_m2": 10.1, "asymmetry": 0.0, "Vzz_axis": "along c", "isotope": "197Au", "quadrupole_coupling_size_MHz": 134, "highest_NQR_line_MHz": 67.0}, "Ga1": {"Vzz_1e21_V_per_m2": -0.7, "asymmetry": 0.0, "isotope": "69Ga", "quadrupole_coupling_size_MHz": 2.9, "highest_NQR_line_MHz": 1.45}, "Ga2": {"Vzz_1e21_V_per_m2": -0.127, "asymmetry": 0.0, "isotope": "69Ga", "quadrupole_coupling_size_MHz": 0.524, "highest_NQR_line_MHz": 0.262}, "S": {"Vzz_1e21_V_per_m2": -7.83, "asymmetry": 0.7, "isotope": "33S", "quadrupole_coupling_size_MHz": 13.1, "highest_NQR_line_MHz": 7.08}}}, "structure": {"cell": {"a": 5.699, "c": 10.501}, "sites": [["Ag", "2a", 0, 0, 0], ["Au", "2c", 0, 0.5, 0.25], ["Ga", "2b", 0, 0, 0.5], ["Ga", "2d", 0, 0.5, 0.75], ["S", "8g", 0.2142, 0.2479, 0.6261]], "relaxed_in": "r²SCAN", "starting_structure": "a calculated one from the Open Quantum Materials Database"}, "ground_state": {"method": "r²SCAN", "program": "dft", "energy_above_hull_meV_per_atom": 53, "magnetic_order": "none"}, "notes_on_the_results": {"notes": ["By Löwdin's projections in the DFT code, Au's d orbitals hold 9.81 electrons, and dxy + dx²−y² − (dxz + dyz)/2 − dz² is 0.00, with z along the axis of Vzz. These counts move charge from anions to cations, so they compare only between sites with like neighbours, and to about 0.03 electron. A positive imbalance makes Vzz more positive, but uneven p orbitals, which aren't counted, often outweigh it.", "The gradient at Au is less sure than the known error says. Those of linear gold(I) were 11 to 38% too small, and those of square-planar gold(III) up to 1.9 mm/s off, most of all where the measured one is near zero."]}, "run_times": {"this_property": ["r²SCAN single point with electric field gradients (8 atoms, 245 k-points): 11 s on 4 vCPUs (Intel Xeon).", "r²SCAN single point (8 atoms, 245 k-points): 17 s on 4 vCPUs (AMD EPYC).", "Together these used 1.9 vCPU-minutes."]}}